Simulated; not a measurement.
{"formula": "ZrPt", "space_group": "Pnma", "property": "plasma frequency and Fermi velocity", "method": {"name": "r²SCAN", "program": "The DFT code and BoltzTraP2 26.3.1", "known_error": "In our tests on 28 metals, its plasma frequencies missed the measured ones by 13% in the median and were mostly too high, most of all in the magnets Fe and FeSn, at 1.7 and 2.6 times the measured."}, "notes": ["BoltzTraP2 interpolated the bands from 1485 irreducible k-points. The sums over the Fermi surface are at 300 K, without spin–orbit coupling. The plasma frequency is Drude's, unscreened. All electrons are taken to have one mean free path λ, which isn't calculated. Correlations that make electrons heavier are left out."], "values": {"plasma_frequency_eV": 3.42, "rms_fermi_velocity_1e5_m_per_s": 3.65, "resistivity_times_mean_free_path_1e-16_ohm_m2": 16.2, "lowest_plasma_frequency_eV": 2.94, "highest_plasma_frequency_eV": 3.87, "resistivity_times_mean_free_path_along_best_axis_1e-16_ohm_m2": 13.2, "resistivity_times_mean_free_path_along_worst_axis_1e-16_ohm_m2": 21.6}, "structure": {"cell": {"a": 6.444, "b": 4.355, "c": 5.451}, "sites": [["Zr", "4c", 0.1784, 0.25, 0.1432], ["Pt", "4c", 0.0455, 0.25, 0.6615]], "relaxed_in": "r²SCAN", "starting_structure": "a calculated one from the Alexandria database"}, "ground_state": {"method": "r²SCAN", "program": "dft", "energy_above_hull_meV_per_atom": 17, "magnetic_order": "none"}, "notes_on_the_results": {"notes": ["The plasma frequency is 3.87 eV along a, 3.39 along c and 2.94 along b, with a root mean square of 3.42. On their own k-mesh, these sums have 0.64 states per eV and atom at the Fermi level.", "The resistivity times λ is 13.2 × 10⁻¹⁶ Ω m² along a, 16.0 along c and 21.6 along b, with a harmonic mean of 16.2.", "The remaining notes are on the crystal's structure and ground state.", "The crystal lies 17 meV per atom above another structure of this formula, one from the Materials Project in space group Cmcm."]}, "run_times": {"this_property": ["r²SCAN single point with band energies (8 atoms, 300 k-points, bands at 96 k-points): 33 s on 4 vCPUs (Intel Xeon).", "r²SCAN single point with band energies, 7 runs (8 atoms, 300 k-points): from 8 s (bands at 320 k-points) to 21 s (bands at 743 k-points) on 16 vCPUs, summing to 80 s.", "BoltzTraP2, band interpolation and Boltzmann transport, 4 runs (8 atoms): from 3 s (4 bands, 96 irreducible k-points) to 13 s (5 bands, 1,485 irreducible k-points) on 4 vCPUs (AMD EPYC), summing to 23 s.", "Together these used 25 vCPU-minutes."]}}